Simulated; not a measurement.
{"formula": "ZnTe", "space_group": "F-43m", "property": "a dopant's or impurity's charge states, levels and formation energy", "of": {"defect": "Y on Zn's site"}, "series": ["Guests on Zn's site in ZnTe (F-43m)", "Y on Zn's site in different crystals"], "results": {"r²SCAN+rVV10": {"method": {"name": "r²SCAN+rVV10 supercell at one k-point, searched from several starting structures in PBEsol, corrected for its size, and set against HSE06's band edges, with the energies of the states that are stable or nearly so from a larger supercell of 128 atoms", "program": "VASP 6.6.1 for the supercells and the alignment of the band edges, and our DFT code for the host's permittivities, gap in HSE06 and competing phases, with our own scripts for the search, the relaxations and the size correction", "known_error": "As it's run here, 16 levels of single donors were 0.12 eV from measured ones on average, or 39% of their mean depth. It gave no value for 4 more, which may be the harder ones. The tests of the method as it's run here weren't blind: the calculation, and our rules for which values count, were refined after results on those cases had been seen, though nothing was fitted to them. With earlier builds and no larger supercell, a blind test missed our pass mark on 20 donors, whose depths were 0.15 eV from measured ones on average (75% of the mean depth). Formation energies were checked only for 8 interstitial 3d metals in Si, and were 0.43 eV (16%) from measured ones on average, and mostly too low.", "formation_energies": "They are VASP's, all lowered by 0.03 eV, which is our DFT code's difference from it on single points at a charge of +1, each with its own elements. That is because VASP's PAW files here are lighter."}, "values": {"host_band_gap_in_HSE06_eV": 2.32, "stable_charges": [1, -1], "transition_levels": [{"charges": "+1/-1", "above_valence_band_eV": 2.04, "below_conduction_band_eV": 0.28}], "formation_energy_with_fermi_level_at_valence_band_top_eV": {"+1": 0.56, "-1": 4.64, "-2": 7.44, "-3": 10.0}, "formation_energy_with_fermi_level_in_mid_gap_eV": 1.72, "growth_for_these_energies": {"favours_the_defect": "most", "chemical_potentials_from_elements_at_0_K_eV": {"Y": -2.62, "Zn": 0.0}, "in_equilibrium_with": ["elemental Zn", "solid Y₂Te₃ from the Materials Project"]}}, "bader_charges": {"method": "Bader's partition of r²SCAN+rVV10's density in our DFT code, on VASP's structures and spins, in units of e. They are usually much smaller than formal charges.", "by_the_cell's_charge": {"+1": {"guest": 1.82, "atom_that_it_replaces": 0.6, "nearest_neighbours": [{"element": "Te", "count": 4, "mean_charge": -0.82, "in_the_perfect_crystal": -0.6}]}, "−1": {"guest": 1.72, "atom_that_it_replaces": 0.6, "nearest_neighbours": [{"element": "Zn", "count": 1, "mean_charge": -0.02, "in_the_perfect_crystal": 0.6}, {"element": "Te", "count": 4, "mean_charge": -0.81, "in_the_perfect_crystal": -0.6}]}}}, "second_code": {"method": "Our DFT code repeated the stable states in r²SCAN+rVV10 as single points on VASP's structures and spins, with its own PAW files and its own energies of the elements. It then searched each for a lower electronic state, with the spin free and the atoms held. The structures, the band edges, any change in a larger supercell and any hydrogen-like estimate are taken from the first calculation, so those aren't checked.", "levels_above_valence_band": {"(+1/−1)": {"VASP_eV": 2.04, "dft_eV": 2.05, "difference_as_percent_of_the_gap": 0.3}}, "formation_energy_from_the_elements_in_mid_gap": {"VASP_eV": -0.86, "dft_eV": -0.9, "difference_as_percent": -3.8}, "search_by_charge": {"+1": "It found no state more than 0.05 eV lower.", "−1": "It found no state more than 0.05 eV lower."}}, "g0w0": {"method": "Our DFT code ran G₀W₀ from r²SCAN, without spin–orbit coupling, on the host's own cell, with a k-mesh of 4×4×4, and on the defect's closed shells, with the supercell's 54 sites and one k-point. A closed shell's quasiparticle gives the level with the atoms held, and our own code corrects that for the cell's size, taking its charge as a point. VASP's energy of the relaxation that follows is added where an electron leaves, and subtracted where one arrives. A level that takes several electrons at once is the mean of its steps. These levels weren't converged in the cell's size or checked against measurements, and a d or f level can depend strongly on the functional from which G₀W₀ starts.", "host's_gap_eV": 2.53, "levels": {"(+1/−1)": {"r²SCAN+rVV10's_level_as_percent_of_HSE06's_gap": 88, "G₀W₀'s_level_above_its_valence_band_eV": 2.31, "as_percent_of_its_gap": 91, "steps": [{"from_charge": 1, "to_charge": 0, "G₀W₀'s_level_with_the_atoms_held_eV": 2.74, "r²SCAN+rVV10's_relaxation_energy_eV": 0.16, "change_in_a_larger_supercell_eV": -0.04}, {"from_charge": -1, "to_charge": 0, "G₀W₀'s_level_with_the_atoms_held_eV": 1.49, "r²SCAN+rVV10's_relaxation_energy_eV": 0.52, "change_in_a_larger_supercell_eV": 0.07}]}}}}, "HSE06": {"method": {"name": "HSE06 supercell at one k-point, with the atoms relaxed from where r²SCAN+rVV10 left them after a search in PBEsol, and corrected for its size, with r²SCAN+rVV10's changes of energy in a larger supercell of 128 atoms", "program": "Our DFT code, after the semilocal runs in VASP 6.6.1, with our own scripts for the search, the relaxations and the size correction", "known_error": "As it's run here, 19 levels of single donors were 0.10 eV from measured ones on average, or 32% of their mean depth. It gave no value for 1 more, which may be the harder ones. The tests of the method as it's run here weren't blind: the calculation, and our rules for which values count, were refined after results on those cases had been seen, though nothing was fitted to them. With an earlier build of VASP, no larger supercell and the atoms held, a blind test missed our pass mark on 20 donors, whose depths were 0.13 eV from measured ones on average (59% of the mean depth)."}, "values": {"host_band_gap_eV": 2.32, "stable_charges": [1, -1], "transition_levels": [{"charges": "+1/-1", "above_valence_band_eV": 2.12, "below_conduction_band_eV": 0.2}]}}, "DD-RSH-CAM": {"method": {"name": "DD-RSH-CAM supercell at one k-point, with the atoms relaxed from where r²SCAN+rVV10 left them after a search in PBEsol, and corrected for its size, with r²SCAN+rVV10's changes of energy in a larger supercell of 128 atoms", "program": "Our DFT code, after the semilocal runs in VASP 6.6.1, with our own scripts for the search, the relaxations and the size correction", "known_error": "As it's run here, 20 levels of single donors were 0.15 eV from measured ones on average, or 50% of their mean depth, and mostly too deep. The tests of the method as it's run here weren't blind: the calculation, and our rules for which values count, were refined after results on those cases had been seen, though nothing was fitted to them. With an earlier build of VASP, no larger supercell and the atoms held, a blind test missed our pass mark on 17 donors, whose depths were 0.19 eV from measured ones on average (79% of the mean depth)."}, "values": {"host_band_gap_eV": 2.81, "stable_charges": [1, -1], "transition_levels": [{"charges": "+1/-1", "above_valence_band_eV": 2.34, "below_conduction_band_eV": 0.46}]}}}, "formation_energy_from_the_elements_in_mid_gap": {"about": "The guest comes from its element at 0 K, and any atom that it replaces returns to its own, so no compound limits their chemical potentials. The Fermi level is in the middle of HSE06's gap, and each method has its own lowest charge there. The elements have r²SCAN's structures and magnetic orders in each method, but for weak moments and moves worth under 0.05 eV, and any change that r²SCAN found in a larger supercell is added in each. Unless it's noted otherwise, the r²SCAN and rev-vdW-DF2 values are VASP's, shifted by our DFT code's difference from it on single points in r²SCAN. The HSE06 value comes from the same code and supercells as its levels, with no dispersion forces. The rev-vdW-DF2 value comes from single points in VASP on r²SCAN's structures and spins, at each charge within 0.5 eV of the lowest in r²SCAN. HSE06's and rev-vdW-DF2's formation energies haven't been checked against measurements. HSE06's value rests on elemental Y, and a hybrid is poorly suited to a metal with partly filled d bands.", "r²SCAN+rVV10": {"program": "VASP, shifted towards our DFT code", "charge": 1, "energy_eV": -0.9}, "HSE06": {"program": "our DFT code", "charge": 1, "energy_eV": -0.67, "by_charge_with_fermi_level_at_valence_band_top_eV": {"+1": -1.84, "−1": 2.4}}, "rev-vdW-DF2": {"program": "VASP, shifted towards our DFT code", "charge": 1}}, "explaining_quantities": {"about": "These are for the first supercell, and the charges that came out stable, except those whose energy is only an estimate. Each functional relaxes from the last one's structure, and stops once it's predicted to gain under 8 meV more (16 in r²SCAN, after its first step), so distances may be a few hundredths of an Å off its own minimum, or still the last one's. One k-point can split bonds that should be equal, by as much as 6% for a soft centre in a narrow gap, and so a splitting of that size doesn't show a real distortion. A guest's move off its site may be false too. Orbitals are Kohn–Sham ones at the supercell's one k-point, which misses the band edges, and count from that functional's own valence-band top with no correction for the cell's charge, so they aren't transition levels. The nearest atoms needn't all be bonded.", "host_band_edges_on_r²SCAN+rVV10's_structure_with_the_mean_potentials_aligned": {"r²SCAN+rVV10": {"valence_band_top_eV": 0.0, "conduction_band_bottom_eV": 1.84}, "HSE06": {"valence_band_top_eV": -0.28, "conduction_band_bottom_eV": 2.05}}, "host_static_permittivity_in_r²SCAN_principal_values": [10.3, 10.3, 10.3], "r²SCAN+rVV10": {"moments_and_shares": "within VASP's atomic spheres", "nearest_atoms_of_the_replaced_atom_Å": {"Te": [2.63, 2.63, 2.64, 2.64]}, "by_charge": {"+1": {"no_atom_moved_in_this_functional": true, "nearest_atoms_Å": {"Te": [2.88, 2.88, 2.89, 2.92]}, "guest_off_its_site_Å": 0.27, "largest_move_of_a_host_atom_Å": 0.38, "the_cell's_moment_μB": 0, "highest_filled_orbital": {"eV": -0.17, "percent_on_the_guest": 2}, "lowest_empty_orbital": {"eV": 2.17, "percent_on_the_guest": 68}}, "-1": {"nearest_atoms_Å": {"Zn": [2.79], "Te": [2.89, 2.95, 2.95, 2.98]}, "guest_off_its_site_Å": 0.31, "largest_move_of_a_host_atom_Å": 1.93, "the_cell's_moment_μB": 0, "highest_filled_orbital": {"eV": 0.96, "percent_on_the_guest": 23}, "lowest_empty_orbital": {"eV": 2.38, "percent_on_the_guest": 44}}}}, "HSE06": {"moments_and_shares": "Hirshfeld's and Voronoi's, in our DFT code", "nearest_atoms_of_the_replaced_atom_Å": {"Te": [2.63, 2.63, 2.64, 2.64]}, "by_charge": {"+1": {"no_atom_moved_in_this_functional": true, "nearest_atoms_Å": {"Te": [2.88, 2.88, 2.89, 2.92]}, "guest_off_its_site_Å": 0.27, "largest_move_of_a_host_atom_Å": 0.38, "the_cell's_moment_μB": 0, "highest_filled_orbital": {"eV": -0.21, "percent_on_the_guest": 1}, "lowest_empty_orbital": {"eV": 2.69, "percent_on_the_guest": 50}}, "-1": {"nearest_atoms_Å": {"Zn": [2.8], "Te": [2.88, 2.93, 2.93, 2.97]}, "guest_off_its_site_Å": 0.31, "largest_move_of_a_host_atom_Å": 1.9, "the_cell's_moment_μB": 0, "highest_filled_orbital": {"eV": 1.14, "percent_on_the_guest": 14}, "lowest_empty_orbital": {"eV": 2.91, "percent_on_the_guest": 28}}}}, "DD-RSH-CAM": {"moments_and_shares": "Hirshfeld's and Voronoi's, in our DFT code", "nearest_atoms_of_the_replaced_atom_Å": {"Te": [2.63, 2.63, 2.64, 2.64]}, "by_charge": {"+1": {"nearest_atoms_Å": {"Te": [2.86, 2.86, 2.88, 2.9]}, "guest_off_its_site_Å": 0.25, "largest_move_of_a_host_atom_Å": 0.36, "the_cell's_moment_μB": 0, "highest_filled_orbital": {"eV": -0.21, "percent_on_the_guest": 1}, "lowest_empty_orbital": {"eV": 3.0, "percent_on_the_guest": 48}}, "-1": {"nearest_atoms_Å": {"Zn": [2.81], "Te": [2.88, 2.91, 2.91, 2.95]}, "guest_off_its_site_Å": 0.28, "largest_move_of_a_host_atom_Å": 1.91, "the_cell's_moment_μB": 0, "highest_filled_orbital": {"eV": 1.34, "percent_on_the_guest": 15}, "lowest_empty_orbital": {"eV": 3.21, "percent_on_the_guest": 29}}}}}, "structure": {"host": {"relaxed_in": "r²SCAN+rVV10", "relaxed_by": "our DFT code", "cell": {"a": 6.081}, "sites": [["Zn", "4a", 0, 0, 0], ["Te", "4c", 0.25, 0.25, 0.25]], "starting_structure": "a measured one from the Crystallography Open Database"}, "defect_in_r²SCAN+rVV10": {"supercell_vectors_Å": [[9.122, 0.0, -9.122], [0.0, 9.122, -9.122], [9.122, 9.122, 0.0]], "the_16_nearest_atoms_from_the_guest_by_charge_Å": {"+1": [["Te", -1.66, -1.48, 1.82], ["Te", 1.82, -1.47, -1.67], ["Te", -1.55, 1.88, -1.56], ["Te", 1.63, 1.81, 1.6], ["Zn", -3.05, -2.87, 0.04], ["Zn", 0.05, -2.87, -3.07], ["Zn", -3.01, 0.23, -3.03], ["Zn", 0.12, -2.87, 3.2], ["Zn", 3.2, -2.87, 0.11], ["Zn", -3.04, 0.32, 3.18], ["Zn", 3.13, 0.23, 3.11], ["Zn", 3.19, 0.32, -3.04], ["Zn", -3.0, 3.33, 0.12], ["Zn", 0.13, 3.33, -3.01], ["Zn", 0.04, 3.3, 3.11], ["Zn", 3.13, 3.3, 0.01]], "-1": [["Zn", -1.74, -1.25, -1.78], ["Te", -1.63, 1.72, -1.66], ["Te", -1.5, -1.71, 1.88], ["Te", 1.9, -1.69, -1.5], ["Te", 1.84, 1.48, 1.81], ["Zn", -2.82, 3.06, 0.19], ["Zn", 0.23, 3.06, -2.86], ["Zn", -2.96, -3.14, 0.19], ["Zn", 0.25, -3.14, -2.98], ["Zn", -2.88, 0.0, 3.3], ["Zn", 3.32, -0.01, -2.9], ["Zn", 0.24, 2.99, 3.25], ["Zn", 3.27, 2.99, 0.21], ["Zn", 0.23, -3.09, 3.27], ["Zn", 3.31, -3.09, 0.2], ["Zn", 3.37, 0.0, 3.34]]}}}, "notes": {"on all the methods": ["Charges from +1 to −3 were calculated, in a supercell of 54 atoms whose images lie 12.9 Å apart. There, at one mean-value k-point, away from Γ, VASP relaxed 68 defect structures with PBEsol, and then, with r²SCAN+rVV10, the best at each charge that the defect held. A relaxation stops, often at its first step in the second functional, once it is predicted to gain under 4 meV more in the first or 8 meV in the second (16 after its first step), and that gain is counted. One that runs out of steps may have up to 50 meV left. The size correction (after Kumagai and Oba) uses a static permittivity of 10.3. Of the structures in PBEsol, 32 began from random distortions, at charges of +1, 0, −1 and −2. Where PBEsol left other forms near the best there, the lowest few were relaxed in r²SCAN+rVV10 too. Last, eleven in PBEsol began from the best structure of a nearby charge, which led to a lower state at a charge of −1. That stage, with its finds carried to nearby charges, lowered the first supercell's own state by 0.12 eV at −1.", "This Y has its usual valence at a charge of +1, so at −1 the last electrons may be trapped on the host's atoms beside it.", "Only the nearest neighbours are listed, so longer bonds may be left out.", "Every value leaves out spin–orbit coupling, which in r²SCAN+rVV10 narrows the host's gap by 0.27 eV (15%).", "The host was relaxed with its symmetry kept. On a coarser k-mesh that both codes took, VASP's gap with the supercell's PAW files differs from our DFT code's in HSE06 by −0.140 eV (−6.0%), and in DD-RSH-CAM by −0.109 eV (−3.9%). The conduction-band bottom is set by our DFT code's gap, so depths below it from VASP's cells would change by as much against VASP's own.", "DD-RSH-CAM's share of exact exchange comes from the electronic permittivity in r²SCAN, and wasn't made self-consistent. Fitted to the screening in the random-phase approximation on r²SCAN's bands, its inverse range is 1.19 Å⁻¹.", "The search can still miss a lower structure. In 91 settled defects of a random sample, twelve further random starting structures at each charge that they held lowered the least energy at some Fermi level by over 0.1 eV in 11, in r²SCAN's first supercell. The median of those falls was 0.4 eV (17% of the gap), and the largest 1.9 eV. Counting unstable charges too, 27 of 424 states fell by over 0.1 eV. This record's values include no such further random structures.", "At a charge of −1, the search's last stage replaced its earlier state, for a gain of under 0.5 eV. That earlier state could still be the lower in a larger supercell or a hybrid.", "To scale any error here, 0.1 eV is 4.3% of this crystal's gap in HSE06. The tests and other runs of ours that the methods' notes cite mostly used earlier builds of the programs."], "on r²SCAN+rVV10": ["Aligned by the mean electrostatic potential, HSE06's valence-band top lies 0.28 eV below r²SCAN+rVV10's, and its conduction-band bottom 0.21 eV above r²SCAN+rVV10's, whose gap is 1.84 eV with the supercell's settings. Unless it is said below, a deep level stays put while those edges move, so its depth changes by that edge's shift.", "With r²SCAN+rVV10, VASP also relaxed the states that are stable or nearly so in a larger supercell, of 128 atoms whose images lie 17.2 Å apart, and corrected them likewise. That changed their energies by −0.03 eV at +1, −0.07 eV at 0, −0.05 eV at 0 with the electron trapped and +0.01 eV at −1. The results include those changes, while the structures are the first cell's. Any other charge takes the change of the nearest one that was repeated without a trapped carrier. Counting from the valence-band top, the first cell alone gave (+1/−1) at 2.02 eV.", "The level (+1/−1) takes more than one electron at once (negative U), and there the charge 0 lies 0.15 eV higher with its electron self-trapped (and its self-interaction taken out).", "At a charge of +1, it has 4 Te at 2.88 to 2.92 Å, where Zn had 4 Te at 2.63 Å, and lies 0.3 Å off the site. At a charge of −1, it has 1 Zn at 2.79 Å and 4 Te at 2.89 to 2.98 Å, where Zn had 4 Te at 2.63 Å, and lies 0.3 Å off the site, and one Zn atom has moved 1.9 Å towards the defect's site.", "At a charge of −3 it or the atoms near it can rearrange, but the best such structure that was found misses being stable by 0.71 eV where it comes nearest: it has 2 Zn at 2.77 Å and 4 Te at 2.86 to 3.06 Å, where Zn had 4 Te at 2.63 Å, and lies 0.6 Å off the site, and 2 Zn atoms have moved 1.7 to 1.8 Å towards the defect's site.", "These further numbers aren't settled. The distortion that traps the electron costs 0.13 eV, so that its light would peak at 2.05 eV.", "With the Fermi level at the valence-band top, the formation energy is 2.75 eV at a charge of 0. By these runs that charge is never stable.", "Where Y has a partly filled d shell, its levels are less sure, since r²SCAN misplaces such a shell.", "The chemical potentials rest on energies at 0 K in r²SCAN+rVV10, by our DFT code, of the elements, the host and any competing phases, each relaxed within its symmetry and searched for lower magnetic states in small cells. Those phases were picked from lists of known and predicted crystals by earlier calculations and learned potentials' estimates, so one may have been missed. Unmeasured cells that seem to be only the host with a little of the guest weren't counted."], "on HSE06": ["Our DFT code then relaxed the perfect cell and six of the defect's structures in HSE06, on the same lattice but without dispersion forces. The perfect cell's atoms hardly moved. The valence-band top is the perfect cell's highest level, moved by HSE06's step from its k-point to the true top, and the gap of 2.3 eV is HSE06's by our DFT code.", "At each structure's end our DFT code searched for a lower electronic state, with the net spin free. The atoms were held in that search, so it can miss a state that is lower only once they have moved. For the states that count it found none more than 0.03 eV lower.", "With r²SCAN+rVV10, VASP also relaxed the states that are stable or nearly so in a larger supercell, of 128 atoms whose images lie 17.2 Å apart, and corrected them likewise. That changed their energies by −0.03 eV at +1, −0.05 eV at 0 and +0.01 eV at −1. HSE06 wasn't run in that cell, and its energies at those charges are given the same changes. Any other charge takes the change of the nearest one that was repeated without a trapped carrier. Where its own electron is spread and not trapped, that state takes the change of the one without it.", "As the Fermi level rises through the gap, the defect's charge goes from +1 to −1. (+1/−1) lies 2.12 eV above the valence-band top and 0.20 eV below the conduction-band bottom. It takes more than one electron at once (negative U), and there the charge 0 lies 0.17 eV higher.", "Counting from the valence-band top, the study from r²SCAN+rVV10's energies, in the same gap, has (+1/−1) at 2.04 eV.", "At a charge of +1, it has 4 Te at 2.88 to 2.92 Å, where Zn had 4 Te at 2.63 Å, and lies 0.3 Å off the site. At a charge of −1, it has 1 Zn at 2.80 Å and 4 Te at 2.88 to 2.97 Å, where Zn had 4 Te at 2.63 Å, and lies 0.3 Å off the site, and one Zn atom has moved 1.9 Å towards the defect's site.", "The defect's own relaxation in HSE06 gained 0.00 eV at +1, 0.01 eV at 0, 0.01 eV at −1, 0.02 eV at −2 and 0.02 eV at −3.", "The following capture's numbers are only for information, and aren't settled, since one of its two states isn't counted as stable. At a charge of −1 the defect can capture a hole from the valence-band top, which frees 1.95 eV. The atoms then rearrange, by 16.8 amu^½ Å in mass-weighted distance, and give 0.55 eV to phonons, so the emission peaks at 1.40 eV. Of that relaxation, 0.05 eV is the correction for the cell's size, mostly for the ions' polarisation beyond it. The motion and its forces are only those within the cell. An atom moves by 1.5 Å or more, even to the nearest copy of the final structure. By the forces that set off that motion, the phonons' mean energy is 15 meV, and so the Huang–Rhys factor is 36. That makes the band 0.22 eV wide at half its height in the cold, and 0.40 eV at 300 K. The two states' parabolas cross 0.89 eV up, which is the classical barrier to capture without light. Any error in HSE06's gap passes into these energies. This capture is at the level (0/−1), 1.95 eV above the valence-band top and 0.37 eV below the conduction-band bottom. That isn't among the levels above, since the state at a charge of 0 misses being stable by 0.17 eV where it comes nearest. In that state, with one unpaired electron and 51% of the atoms' spin on one Y, it has 4 Te at 2.88 Å, where Zn had 4 Te at 2.63 Å."], "on DD-RSH-CAM": ["Our DFT code then relaxed the perfect cell and six of the defect's structures in DD-RSH-CAM, on the same lattice but without dispersion forces. The perfect cell's atoms hardly moved. The valence-band top is the perfect cell's highest level, moved by DD-RSH-CAM's step from its k-point to the true top, and the gap of 2.8 eV is DD-RSH-CAM's by our DFT code. DD-RSH-CAM's share of exact exchange falls from 100% at short range to 13% at long range, which is the inverse of the crystal's electronic permittivity, and is half way between at 0.4 Å.", "At each structure's end our DFT code searched for a lower electronic state, with the net spin free. The atoms were held in that search, so it can miss a state that is lower only once they have moved. For the states that count it found none more than 0.03 eV lower.", "With r²SCAN+rVV10, VASP also relaxed the states that are stable or nearly so in a larger supercell, of 128 atoms whose images lie 17.2 Å apart, and corrected them likewise. That changed their energies by −0.03 eV at +1, −0.05 eV at 0 and +0.01 eV at −1. DD-RSH-CAM wasn't run in that cell, and its energies at those charges are given the same changes. Any other charge takes the change of the nearest one that was repeated without a trapped carrier. Where its own electron is spread and not trapped, that state takes the change of the one without it.", "As the Fermi level rises through the gap, the defect's charge goes from +1 to −1. (+1/−1) lies 2.34 eV above the valence-band top and 0.46 eV below the conduction-band bottom. It takes more than one electron at once (negative U), and there the charge 0 lies 0.15 eV higher.", "Counting from the valence-band top, the study from r²SCAN+rVV10's energies, in HSE06's gap of 2.3 eV, has (+1/−1) at 2.04 eV. That puts (+1/−1) 0.28 eV below HSE06's conduction-band bottom.", "At a charge of +1, it has 4 Te at 2.86 to 2.90 Å, where Zn had 4 Te at 2.63 Å, and lies 0.3 Å off the site. At a charge of −1, it has 1 Zn at 2.81 Å and 4 Te at 2.88 to 2.95 Å, where Zn had 4 Te at 2.63 Å, and lies 0.3 Å off the site, and one Zn atom has moved 1.9 Å towards the defect's site.", "At a charge of −3 it can rearrange, but the best such structure that was found misses being stable by 0.48 eV where it comes nearest: it has 2 Zn at 2.81 Å and 4 Te at 2.83 to 3.03 Å, where Zn had 4 Te at 2.63 Å, and lies 0.6 Å off the site, and 2 Zn atoms have moved 1.7 Å towards the defect's site.", "The defect's own relaxation in DD-RSH-CAM gained 0.01 eV at +1, 0.01 eV at 0, 0.04 eV at −1, 0.05 eV at −2 and 0.06 eV at −3.", "The following capture's numbers are only for information, and aren't settled, since one of its two states isn't counted as stable. At a charge of −1 the defect can capture a hole from the valence-band top, which frees 2.19 eV. The atoms then rearrange, by 17.0 amu^½ Å in mass-weighted distance, and give 0.50 eV to phonons, so the emission peaks at 1.69 eV. Of that relaxation, 0.05 eV is the correction for the cell's size, mostly for the ions' polarisation beyond it. The motion and its forces are only those within the cell. An atom moves by 1.5 Å or more, even to the nearest copy of the final structure. By the forces that set off that motion, the phonons' mean energy is 16 meV, and so the Huang–Rhys factor is 31. That makes the band 0.21 eV wide at half its height in the cold, and 0.39 eV at 300 K. The two states' parabolas cross 1.4 eV up, which is the classical barrier to capture without light. Any error in DD-RSH-CAM's gap passes into these energies. This capture is at the level (0/−1), 2.19 eV above the valence-band top and 0.61 eV below the conduction-band bottom. That isn't among the levels above, since the state at a charge of 0 misses being stable by 0.15 eV where it comes nearest. In that state, with one unpaired electron and 49% of the atoms' spin on one Y, it has 4 Te at 2.88 Å, where Zn had 4 Te at 2.63 Å."]}, "run_times": ["HSE06 single point, with a search for lower states, in our DFT code, 2 runs (54 atoms): 269 to 285 s each on 8 vCPUs (AMD EPYC, Intel Xeon).", "HSE06 relaxation, with a search for lower states, in our DFT code, 7 runs (54 atoms): 138 to 975 s each on 8 vCPUs (AMD EPYC, Intel Xeon).", "HSE06 band edges of the host in our DFT code (2 atoms): 6 s on 16 vCPUs (AMD EPYC).", "DD-RSH-CAM single point, with a search for lower states, in our DFT code, 2 runs (54 atoms): 371 to 380 s each on 8 vCPUs (AMD EPYC, Intel Xeon).", "DD-RSH-CAM relaxation, with a search for lower states, in our DFT code, 8 runs (54 atoms): 108 to 3,435 s each on 8 vCPUs (AMD EPYC, Intel Xeon).", "DD-RSH-CAM band edges of the host in our DFT code (2 atoms): 7 s on 16 vCPUs (AMD EPYC).", "HSE06 single point of a reference in our DFT code, 2 runs (2 atoms): 15 to 20 s each on 8 vCPUs (AMD EPYC).", "r²SCAN+rVV10 single point, with a search for lower states, in our DFT code, 3 runs (54 atoms): 56 to 76 s each on 8 vCPUs (AMD EPYC, Intel Xeon).", "r²SCAN+rVV10 single point of a reference in our DFT code, 2 runs (2 atoms): 6 to 9 s each on 8 vCPUs (AMD EPYC).", "G₀W₀ of the host in our DFT code (2 atoms): 7 s on 16 vCPUs (AMD EPYC).", "G₀W₀ of a doped supercell in our DFT code, 2 runs (54 atoms): 74 to 199 s each on 16 vCPUs (AMD EPYC)."]}